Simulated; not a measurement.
{"material": "amorphous Hf₄₄Zr₄₀Y₁₆ oxide", "nominal_atomic_percent": {"Hf": 15.07, "O": 65.75, "Y": 5.48, "Zr": 13.7}, "how_its_cells_were_made": "The learned potential PET-MAD-S 1.6 cooled 6 melts of about 101 atoms (starting temperature 4300 to 4400 K) at 95 to 290 K/ps, with its pressure corrected to DFT's, to 45% of their starting temperature, and then to 300 K in a few ps. VASP, in r²SCAN+rVV10 without spin, then relaxed each glass's atoms and volume at 0 K. Springs kept the hot anions from pairing. So fast a quench leaves more disorder than a real glass has, and the composition may really crystallise or unmix.", "cells": 6, "density": {"method": "The volume that VASP's r²SCAN+rVV10 gave after the learned potential's quench.", "known_error": "It was 4% from the measured density (root mean square) in 45 oxide glasses and dense films.", "g_per_cm3": 7.24}, "thermal_conductivity": {"method": "Calculated by the harmonic theory of Allen and Feldman, in r²SCAN+rVV10 without spin, by our plane-wave PAW DFT code. That relaxed each cell's atoms again at its volume, to 0.003 eV/Å, and found its force constants by perturbation theory, at 500 eV and Γ. They were interpolated to 4×4×4 wavevectors, with the long-ranged forces of the Born charges. A mode's diffusivity sums its couplings to the others by the heat flux, and we gave that sum's delta function a Gaussian's standard deviation of 1.1 meV, which is four spacings of the lower half of the modes. The modes have Bose–Einstein statistics, and the structure is frozen at every temperature. Anharmonicity, the long free paths of sound waves, any electrons' heat and a film's interfaces are left out.", "known_error": "It usually reads low, and it failed its check on films. For about 55 bulk oxide glasses at room temperature, it gave a median 0.8 of the measured value, and 0.65 to 1.1 for eight in ten. About a quarter of those were measured as diffusivities, which we multiplied by our own heat capacities. For 19 oxide and nitride films the median was 0.8 too, but that range was 0.5 to 1.6, and it predicted the changes between one laboratory's films no better than assuming none. In–Zn and In–Ga–Zn oxides read 0.45 to 0.75, and no oxide of Hf or Zr could be checked. Other temperatures are nearly unchecked, and the cold values can be much lower still, as Si₃N₄'s was at 100 K.", "numerical_tests": "In tests on three to fourteen oxide cells each, other k-points, a higher cutoff or HSE06 moved the value at 300 K by under 2%. Twice the atoms moved Al₂O₃'s by 2%, and SiO₂'s by −1 ± 8%. VASP's force constants, with our own sum, agreed within 3% in two cells.", "cautions": ["Some of these results are doubtful; see the notes after them."], "at_300_k_w_per_m_k": 0.907, "its_standard_error_over_the_cells": 0.02, "by_cell_at_300_k_w_per_m_k": {"1": 0.966, "2": 0.846, "3": 0.924, "4": 0.896, "5": 0.866, "6": 0.947}, "thermal_diffusivity_at_300_k_mm2_per_s": 0.359, "by_temperature_w_per_m_k": {"100 K": 0.438, "150 K": 0.618, "200 K": 0.75, "250 K": 0.842, "300 K": 0.907, "400 K": 0.987, "500 K": 1.03, "600 K": 1.06}, "notes_on_the_results": {"cautions": ["In cell 1, some interpolated modes away from Γ are imaginary, and are left out.", "In cell 1, halving or doubling the Gaussian changes the value at 100 K by 17%."]}}, "minimum_thermal_conductivity": {"method": "Cahill and Pohl's formula, for comparison, with the speeds of sound from Voigt's averages of VASP's r²SCAN+rVV10 elastic constants. For those a learned potential proposed how the ions follow a strain.", "known_error": "For about 75 oxides and nitrides, the value at 300 K was a median 1.0 times the measured one, and 0.7 to 1.6 for eight in ten. Such cells' Young's moduli average about a fifth under the measured ones, so the speeds are probably a tenth low.", "longitudinal_and_transverse_speeds_km_per_s": [5.36, 2.78], "at_300_k_w_per_m_k": 0.99, "at_high_temperature_w_per_m_k": 1.1}, "thermodynamics": {"method": "Our harmonic sums over the same r²SCAN+rVV10 modes of our DFT code, at constant volume.", "known_error": "They weren't checked against measurements. They leave out anharmonicity, expansion, the glass transition and the configurational entropy.", "heat_capacity_j_per_g_k": {"100 K": 0.141, "150 K": 0.216, "200 K": 0.275, "250 K": 0.318, "300 K": 0.349, "400 K": 0.388, "500 K": 0.409, "600 K": 0.422}, "vibrational_entropy_at_300_k_j_per_k_and_mole_of_atoms": 19.8, "zero_point_energy_mev_per_atom": 66.6}, "vibrations": {"method": "Our sums over the same harmonic r²SCAN+rVV10 modes and Allen–Feldman diffusivities of our DFT code, with the cells pooled. A participation ratio is 1 where all atoms share a mode's energy equally.", "known_error": "They weren't checked against measurements. In four cells of various glasses, VASP's wavenumbers agreed within about 5 cm⁻¹ (root mean square). So small a cell describes the lowest band poorly, and overstates a localised mode's participation ratio.", "columns": ["per cent of the modes", "their mean diffusivity in mm²/s", "per cent of the conductivity at 300 K", "their mean participation ratio at Γ", "per cent of the infrared intensity at Γ, by the Born charges of every cell"], "by_wavenumber_per_cm": {"0 to 50": [1.4, 1.042, 5.1, 0.17, 0.1], "50 to 100": [6.9, 0.513, 12.7, 0.23, 0.8], "100 to 150": [9.7, 0.417, 14.3, 0.27, 1.7], "150 to 200": [9.0, 0.397, 12.3, 0.34, 3.8], "200 to 250": [8.7, 0.33, 9.5, 0.39, 8.2], "250 to 300": [8.6, 0.321, 8.7, 0.41, 13.7], "300 to 350": [7.7, 0.312, 7.2, 0.39, 13.4], "350 to 400": [7.3, 0.321, 6.6, 0.36, 15.7], "400 to 450": [7.5, 0.326, 6.3, 0.37, 14.4], "450 to 500": [7.5, 0.299, 5.4, 0.35, 9.6], "500 to 550": [6.9, 0.279, 4.2, 0.32, 7.4], "550 to 600": [5.3, 0.274, 2.9, 0.3, 4.6], "600 to 650": [3.8, 0.249, 1.7, 0.28, 2.2], "650 to 700": [3.5, 0.263, 1.5, 0.26, 1.4], "700 to 750": [3.4, 0.226, 1.1, 0.22, 1.4], "750 to 800": [2.3, 0.148, 0.4, 0.13, 0.9], "800 to 850": [0.7, 0.065, 0.1, 0.07, 0.5]}}, "dielectric_response": {"method": "Perturbation theory in r²SCAN+rVV10 by our DFT code, on a shifted 2×2×2 mesh, with the ions' part from the harmonic modes at Γ. One soft mode can dominate that part in a cell, so these are medians over every cell.", "known_error": "These weren't themselves checked against measurements. In 356 oxide cells both constants were a median 2% above those of a method in VASP, whose static constant erred by about 25% against measured oxides. That one was 1.6 to 1.8 times too high for five of nine films with much La or Zr, and only 0.4 to 0.6 of the four highest measured constants, those of Nb₂O₅, SrTa₂O₆, LaLuO₃ and a bismuth borate.", "electronic_dielectric_constant": 4.48, "static_dielectric_constant": 22.1, "mean_born_charges_e": {"Hf": 5.04, "O": -2.53, "Y": 3.92, "Zr": 5.03}}, "notes_on_the_results": {"remarks": ["1 of the 6 melts showed Bragg peaks at first, and ended amorphous only when cooled again, faster."]}, "run_times": ["r²SCAN+rVV10 relaxation, perturbation theory with a field and Allen–Feldman sums in our DFT code, 6 runs (99 to 102 atoms): 656 to 843 s each on 16 vCPUs (AMD EPYC)."]}